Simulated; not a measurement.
{"formula": "Y4Bi3", "space_group": "I-43d", "property": "magnetic moments under pressure", "method": {"name": "r²SCAN+rVV10, from cells of slightly less and more volume with the shape and atoms relaxed, at 0 K", "program": "dft", "known_error": "In our tests of r²SCAN on three strongly magnetic metals, the net moment's fall with pressure was within 12% of the measured one in two of them, but three times too small in YFe₂, and in 29 crystals whose d ln m/d ln V was 1 or more, another meta-GGA found no magnetic order in half, and typically differed by a factor of two in the rest."}, "notes": ["The values leave out spin–orbit coupling.", "The remaining notes are on the crystal's structure and ground state.", "r²SCAN+rVV10 can give a metal moments that are too large, or that the real one lacks, and can choose the wrong order."], "values": {"log_moment_slope_with_log_volume": 0.62, "hydrostatic_bulk_modulus_GPa": 63.2}, "structure": {"cell": {"a": 9.363}, "sites": [["Y", "16c", 0.074, 0.074, 0.074], ["Bi", "12a", 0.375, 0, 0.25]], "relaxed_in": "r²SCAN+rVV10", "starting_structure": "a calculated one, made by putting other elements into a structure from the Materials Project or the Crystallography Open Database and relaxing it with the learned potential PET-OMat"}, "ground_state": {"method": "r²SCAN+rVV10", "program": "dft", "energy_above_hull_meV_per_atom": 37, "magnetic_order": "ferromagnetic"}, "notes_on_the_results": {"notes": ["With 2% less and more volume (steps of 0.02 in ln V), and the shape and atoms relaxed, in the same magnetic order, the pressure changes by +1.32 and −1.21 GPa, which is a bulk modulus of 63.2 GPa.", "The integral of the spin density's size, which is 0.47 μB per atom, changes by −1.36% when squeezed and by +1.12% when stretched, so d ln m/d ln V is 0.62. The net moment changes by −0.030 and +0.022 μB per formula unit."]}, "run_times": {"this_property": ["r²SCAN+rVV10 relaxation in a fixed cell, 3 runs (14 atoms, 6×6×6 k-mesh, spin-polarised): from 25 s to 26 s (both of those: 2 steps) on 16 vCPUs (AMD EPYC), summing to 76 s."]}}